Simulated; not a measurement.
{"formula": "CaLaH5", "space_group": "I4_1md", "property": "effective masses", "method": {"name": "r²SCAN without spin–orbit coupling or phonons, as the bare bands' conductivity masses, averaged over each edge's carriers at 300 K", "program": "The DFT code and BoltzTraP2 26.3.1", "known_error": "In our tests against HSE06 with spin–orbit coupling, r²SCAN's mean masses were 8% off for the electrons of 12 semiconductors and 13% off for the holes of nine, which were mostly too light."}, "notes": ["A carrier's mass is the harmonic mean over directions.", "The distance to the next band is the least at one k-point, among the states within 0.1 eV of the edge.", "The remaining notes are on the crystal's structure and ground state.", "The gap in r²SCAN is typically 20 to 30% too narrow, by our tests."], "values": {"electron_mass_mₑ": 0.87, "electron_masses_by_direction_mₑ": {"in the ab plane": 0.8, "along c": 1.1}, "electron_density_of_states_mass_mₑ": 0.89, "effective_density_of_conduction_states_at_300_K_per_cm3": 2.1e+19, "conduction_bottom_at": "Γ", "distance_to_the_next_conduction_band_eV": 2.07, "hole_mass_mₑ": 0.46, "hole_masses_by_direction_mₑ": {"in the ab plane": 0.46, "along c": 0.45}, "hole_density_of_states_mass_mₑ": 0.46, "effective_density_of_valence_states_at_300_K_per_cm3": 7.9e+18, "valence_top_at": "Γ", "distance_to_the_next_valence_band_eV": 1.0}, "structure": {"cell": {"a": 5.532, "c": 10.886}, "sites": [["Ca", "4a", 0, 0, 0], ["La", "4a", 0, 0, 0.4722], ["H", "4a", 0, 0, 0.2475], ["H", "16c", 0.2201, 0.2465, 0.8618]], "relaxed_in": "r²SCAN", "starting_structure": "a calculated one, made by putting other elements into a structure from the Materials Project or the Crystallography Open Database and relaxing it with the learned potential PET-OMat"}, "ground_state": {"method": "r²SCAN", "program": "dft", "energy_above_hull_meV_per_atom": 24, "magnetic_order": "none"}, "run_times": {"this_property": ["r²SCAN single point with band energies (14 atoms, 75 k-points, bands at 46 k-points): 15 s on 4 vCPUs (Intel Xeon).", "r²SCAN single point with band energies, 4 runs (14 atoms, 75 k-points): from 7 s (bands at 194 k-points) to 11 s (bands at 320 k-points) on 16 vCPUs, summing to 36 s.", "BoltzTraP2, band interpolation and Boltzmann transport (14 atoms, 3 bands, 365 irreducible k-points): 7 s on 4 vCPUs (Intel Xeon).", "Together these used 11 vCPU-minutes."]}}